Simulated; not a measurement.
{"property": "core-level binding energies and their shifts (XPS)", "surface": "amorphous HfO₂ with 6.7 F per nm²", "species": "HfCp(NMe2)3 ((cyclopentadienyl)tris(dimethylamido)hafnium), adsorbed whole. Its Hf is bonded to 1 F of the surface; 2 of its N are each bonded to 1 Hf of the surface.", "structure_from": "r²SCAN+rVV10 in our DFT code relaxed it, after a search with a learned potential. It's the lowest structure found in which the adsorbate stays whole, and its reactions, which may lead lower, weren't searched for. In that functional it lies at -2.39 eV from the clean slab and the free adsorbate.", "series": ["Core levels after adsorption of compounds of Hf on amorphous HfO₂ with 6.7 F per nm², changing the ligands"], "slab": "The slab was cut from a glass that the learned potential PET-MAD-S 1.6 quenched from the melt, and that r²SCAN+rVV10 relaxed to zero stress. Its lower part is held, and carries three split water molecules. That potential placed the water, and annealed the slab, and r²SCAN+rVV10 then chose among several forms. The top's F atoms took the places of the hydroxyls from four split water molecules. Here its cell has 55 O, 29 Hf, 8 F, 29 H, 11 C and 3 N in all, on 1.19 nm², which makes 0.84 of the added species per nm². This is one patch of 1.2 nm² of one glass, whose sites differ from each other and from other patches'. The clean face is metastable, as a rearranged form of a slab of 97 atoms lies about 0.3 eV lower in r²SCAN+rVV10.", "definition": "A binding energy is the energy that takes one electron out of that atom's core shell, with the other electrons relaxed and the nuclei held, as in the main line of an X-ray photoelectron spectrum (XPS). It counts from the clean face's vacuum level, with the substrate's own lines held where they are on the clean face, as spectra are aligned in practice. A measured spectrum counts from the sample's Fermi level, and so lies several eV lower, so it's the distances between the lines here, the substrate's included, that compare with one. A shift is this line less the other, so that a positive one is a higher binding energy. Its initial-state part is the change in the depth of the shell's Kohn–Sham level without a hole, and its final-state part is the rest, which is negative where the hole is better screened. Satellites, multiplets and vibrations are left out.", "method": "Plane-wave PAW DFT in VASP 6.6.1, in r²SCAN, HSE06 and PBEsol, all on that one structure, with a cutoff of 450 eV, real-space projectors, Gaussian smearing of 0.05 eV, the Γ point, and the Coulomb kernel cut off across the vacuum. The PAW files are O, Hf_sv_GW, F, H, C and N_GW. Each energy is the difference of two self-consistent total energies, with and without the hole (ΔSCF). The hole is spherical and has no spin, and the rest of the core is frozen. The runs have no spin. The electron leaves the slab. Our own classical correction turns the thin slab, with a hole in every cell, into a thick solid with one hole. It treats the hole as a charge in a layered dielectric (after Komsa and Pasquarello, Phys. Rev. Lett. 110, 095505, 2013), whose permittivity is the slab's own answer to a field in r²SCAN. With a hole the bands' fillings are held, with few or no empty bands, so VASP's warnings of too few bands and of their order are expected. The energy is minimised until a step gains under 3 meV, or for at most 16 steps (twice, if those still gain over 30), in PBEsol from the ground state's orbitals, and then in each other functional from the last one's. That aims at the state which grows out of the ground state, though where the hole pulls an empty level down, electrons can drift into it. Charges are Bader's, from critic2, and count the hole's own. They're only a rough guide to a shift, since a hole makes its atom's basin swell, and the border between two atoms of one element moves easily. So a species' gain of Bader electrons overstates what the hole draws from the slab, most of all where its atom is bonded to the surface. A bond here is a distance within about 0.4 Å of the sum of two covalent radii.", "scale": "The calculation gives only differences, so each functional is made to match one measured line of each element, which no shift depends on: Hf 4f7/2 at 14.2 eV from the Fermi level in hafnium (as given by the X-Ray Data Booklet), with HSE06 made to match r²SCAN on HfCl4 gas instead; N 1s at 405.52 eV in NH3 gas (as given by Jana and Herbert, 2023); C 1s at 290.84 eV in CH4 gas (as given by Wang and Chong, 2025); F 1s at 694.31 eV in HF gas (as given by Beach, 1985); O 1s at 539.9 eV in H2O gas (as given by Ozaki et al., 2016). ", "known_errors": "Our lab check was on OH, water and small molecules on oxides, half of them on TiO₂. r²SCAN missed 14 measured shifts between two lines of one element in one sample by 0.30 eV on average, or 11% of their mean size (HSE06 by 0.31 eV and PBEsol by 0.29 eV), and by 1.1 at most, and had the right sign in 14 of the 14 of 0.2 eV or more. It missed 4 distances between lines of unlike elements by 0.34 eV on average, or 0.16% (HSE06 by 0.26 eV and PBEsol by 0.53 eV), and by 0.5 at most. That met our own marks. It had no case like this one, with such a species on this sort of substrate, so these values' errors may be larger. A transition metal's own line in a compound is less sure: r²SCAN missed 6 measured shifts of Ti, Cr, Fe and Co between gases by 0.45 eV on average, or 18% (HSE06 by 0.30 eV). The scale of Hf is set in a metallic crystal, and carries over to other materials less well. On such scales r²SCAN's binding energies of gases were off from measurements by -0.1 to +0.1 eV for Sn, -1.2 to -0.3 eV for Ti, -1.1 to -0.3 eV for Cr, +0.3 to +0.4 eV for Fe and +0.2 to +0.9 eV for Co (at most 0.3%), and no other element was tested. A distance between such a line and another element's has that error too, and shifts between like compounds should be surer. On the molecules by which we chose the PAW files, r²SCAN's shifts differed on average from those of all-electron PySCF, whose whole core relaxes, by 0.04 eV for Hf (2%; 3 molecules; 0.25 eV in the final-state part alone), 0.04 eV for N (1%; 8 molecules; 0.02 eV in the final-state part alone), 0.05 eV for C (1%; 10 molecules; 0.03 eV in the final-state part alone), 0.03 eV for F (3%; 8 molecules; 0.01 eV in the final-state part alone) and 0.03 eV for O (2%; 8 molecules; 0.05 eV in the final-state part alone). In tests on a few insulators and semiconductors, a line moved by 0.03 eV on average and 0.16 at most with the holes twice as far apart, at the same coverage (21 holes, in PBEsol); by 0.03 eV on average and 0.10 at most with a thicker slab (9 holes, in PBEsol); by 0.01 eV on average and 0.08 at most with a finer k-mesh (15 holes, in PBEsol); by 0.03 eV on average and 0.13 at most with a cutoff of 600 eV and exact projectors (9 holes, in r²SCAN). Between our thin slabs of one compound, the distance of the substrate's own lines from each other varies by up to about 0.4 eV (0.7 in SrTiO₃). No shift of a surface species from a free molecule was checked against measurements, and such a one also has the error of the face's vacuum level. The lines are for this coverage, and include the field of the species in the other cells. In three PBEsol tests outside metals, a quarter of the coverage moved a line by 0.14 to 0.37 eV, or 14 to 27% of the species' change to the vacuum level. A line also depends on its structure: bonds 0.02 Å shorter moved one molecule's Hf 4f by 0.22 eV.", "substrate": {"about": "Its own lines are of a hole on one atom near the clean slab's middle, which is only 7 Å under its outermost atoms, moved by their initial-state shifts to the mean of that element's atoms there.", "binding_energy_eV": {"Hf 4f7/2": {"r²SCAN": 21.88, "HSE06": 21.89, "PBEsol": 21.55}, "O 1s": {"r²SCAN": 535.63, "HSE06": 535.63, "PBEsol": 535.78}}, "standard_deviation_of_those_atoms'_levels_in_r²SCAN_eV": {"Hf": 0.26, "O": 0.31}, "electronic_permittivity_in_the_slab's_middle_in_r²SCAN": 4.3, "change_of_the_vacuum_level_from_the_clean_face's_in_r²SCAN_eV": -1.31}, "lines": [{"line": "Hf 4f7/2", "atom": "Hf1", "which_is": "Hf in HfCp(NMe2)3, bonded to 3 N and 5 C, and to F of the surface", "atoms_like_it_with_itself": 1, "bond_lengths_ang": {"N": [2.08, 2.14, 2.26], "C": [2.51, 2.53, 2.54, 2.56, 2.58], "surface F": [2.24]}, "height_over_the_clean_face's_outermost_heavy_atom_ang": 0.1, "binding_energy_eV": {"r²SCAN": 22.08, "HSE06": 22.07, "PBEsol": 21.72}, "shifts": [{"from": "the substrate's own line", "eV": {"r²SCAN": 0.19, "HSE06": 0.18, "PBEsol": 0.17}, "initial-state_part_in_r²SCAN_eV": 0.43, "final-state_part_in_r²SCAN_eV": -0.24}, {"from": "free HfCp(NMe2)3's Hf bonded to 3 N and 5 C", "eV": {"r²SCAN": 1.63, "HSE06": 1.68, "PBEsol": 1.55}, "initial-state_part_in_r²SCAN_eV": 2.57, "final-state_part_in_r²SCAN_eV": -0.94}], "in_r²SCAN": {"bader_charge_without_and_with_the_hole_e": [2.33, 2.26], "species'_gain_of_bader_electrons_with_the_hole": 0.16, "correction_for_the_hole's_images_already_included_eV": 3.01}}, {"line": "N 1s", "atom": "N2", "which_is": "N in HfCp(NMe2)3, bonded to 2 C and Hf, and to Hf of the surface", "atoms_like_it_with_itself": 2, "bond_lengths_ang": {"C": [1.47, 1.47], "Hf": [2.14], "surface Hf": [2.51]}, "height_over_the_clean_face's_outermost_heavy_atom_ang": -1.2, "binding_energy_eV": {"r²SCAN": 403.9, "HSE06": 404.01, "PBEsol": 404.02}, "shifts": [{"from": "free HfCp(NMe2)3's N bonded to 2 C and Hf (the mean of 3 such atoms, at 402.88 eV in r²SCAN, which lie from 402.71 to 402.98)", "eV": {"r²SCAN": 1.03, "HSE06": 1.14, "PBEsol": 0.94}, "initial-state_part_in_r²SCAN_eV": 2.09, "final-state_part_in_r²SCAN_eV": -1.06}], "in_r²SCAN": {"bader_charge_without_and_with_the_hole_e": [-1.3, -1.21], "species'_gain_of_bader_electrons_with_the_hole": 0.15, "range_of_the_like_atoms'_initial-state_shifts_from_this_one_eV": [0.0, 0.08], "correction_for_the_hole's_images_already_included_eV": 2.84}}, {"line": "C 1s", "atom": "C3", "which_is": "C in HfCp(NMe2)3, bonded to 3 H and N", "atoms_like_it_with_itself": 6, "bond_lengths_ang": {"H": [1.09, 1.1, 1.1], "N": [1.47]}, "height_over_the_clean_face's_outermost_heavy_atom_ang": -1.0, "binding_energy_eV": {"r²SCAN": 291.12, "HSE06": 291.17, "PBEsol": 291.02}, "shifts": [{"from": "free HfCp(NMe2)3's C bonded to 3 H and N", "eV": {"r²SCAN": 0.37, "HSE06": 0.41, "PBEsol": 0.29}, "initial-state_part_in_r²SCAN_eV": 1.5, "final-state_part_in_r²SCAN_eV": -1.13}], "in_r²SCAN": {"bader_charge_without_and_with_the_hole_e": [0.4, -0.76], "species'_gain_of_bader_electrons_with_the_hole": 0.11, "range_of_the_like_atoms'_initial-state_shifts_from_this_one_eV": [-0.34, 0.31], "correction_for_the_hole's_images_already_included_eV": 2.84}}, {"line": "N 1s", "atom": "N4", "which_is": "N in HfCp(NMe2)3, bonded to 2 C and Hf", "atoms_like_it_with_itself": 1, "bond_lengths_ang": {"C": [1.44, 1.45], "Hf": [2.08]}, "height_over_the_clean_face's_outermost_heavy_atom_ang": 0.0, "binding_energy_eV": {"r²SCAN": 403.69, "HSE06": 403.73, "PBEsol": 403.82}, "shifts": [{"from": "free HfCp(NMe2)3's N bonded to 2 C and Hf (the mean of 3 such atoms, at 402.88 eV in r²SCAN, which lie from 402.71 to 402.98)", "eV": {"r²SCAN": 0.81, "HSE06": 0.85, "PBEsol": 0.75}, "initial-state_part_in_r²SCAN_eV": 1.84, "final-state_part_in_r²SCAN_eV": -1.03}], "in_r²SCAN": {"bader_charge_without_and_with_the_hole_e": [-1.26, -1.19], "species'_gain_of_bader_electrons_with_the_hole": 0.12, "correction_for_the_hole's_images_already_included_eV": 2.96}}, {"line": "C 1s", "atom": "C5", "which_is": "C in HfCp(NMe2)3, bonded to H, 2 C and Hf", "atoms_like_it_with_itself": 5, "bond_lengths_ang": {"H": [1.08], "C": [1.41, 1.41], "Hf": [2.58]}, "height_over_the_clean_face's_outermost_heavy_atom_ang": 1.7, "binding_energy_eV": {"r²SCAN": 290.73, "HSE06": 290.86, "PBEsol": 290.74}, "shifts": [{"from": "free HfCp(NMe2)3's C bonded to H, 2 C and Hf", "eV": {"r²SCAN": 0.8, "HSE06": 0.83, "PBEsol": 0.75}, "initial-state_part_in_r²SCAN_eV": 1.61, "final-state_part_in_r²SCAN_eV": -0.81}], "in_r²SCAN": {"bader_charge_without_and_with_the_hole_e": [-0.1, -1.26], "species'_gain_of_bader_electrons_with_the_hole": 0.12, "range_of_the_like_atoms'_initial-state_shifts_from_this_one_eV": [-0.04, 0.09], "correction_for_the_hole's_images_already_included_eV": 3.15}}, {"line": "Hf 4f7/2", "atom": "Hf6", "which_is": "surface Hf bonded to 5 O and F, and to N of the species", "atoms_like_it_with_itself": 1, "bond_lengths_ang": {"O": [2.01, 2.03, 2.06, 2.18, 2.47], "F": [2.08], "species N": [2.51]}, "height_over_the_clean_face's_outermost_heavy_atom_ang": -3.3, "binding_energy_eV": {"r²SCAN": 22.25, "HSE06": 22.27, "PBEsol": 21.87}, "shifts": [{"from": "the substrate's own line", "eV": {"r²SCAN": 0.36, "HSE06": 0.38, "PBEsol": 0.31}, "initial-state_part_in_r²SCAN_eV": 0.41, "final-state_part_in_r²SCAN_eV": -0.05}], "in_r²SCAN": {"bader_charge_without_and_with_the_hole_e": [2.64, 2.76], "correction_for_the_hole's_images_already_included_eV": 2.63}}, {"line": "F 1s", "atom": "F7", "which_is": "surface F bonded to Hf, and to Hf of the species", "atoms_like_it_with_itself": 1, "bond_lengths_ang": {"Hf": [2.08], "species Hf": [2.24]}, "height_over_the_clean_face's_outermost_heavy_atom_ang": -1.9, "binding_energy_eV": {"r²SCAN": 691.34, "HSE06": 691.27, "PBEsol": 691.25}, "in_r²SCAN": {"bader_charge_without_and_with_the_hole_e": [-0.78, -0.04], "correction_for_the_hole's_images_already_included_eV": 2.78}}, {"line": "Hf 4f7/2", "atom": "Hf8", "which_is": "surface Hf bonded to 3 O and 3 F, and to N of the species", "atoms_like_it_with_itself": 1, "bond_lengths_ang": {"O": [2.01, 2.04, 2.04], "F": [2.2, 2.23, 2.31], "species N": [2.44]}, "height_over_the_clean_face's_outermost_heavy_atom_ang": -2.6, "binding_energy_eV": {"r²SCAN": 22.55, "HSE06": 22.6, "PBEsol": 22.15}, "shifts": [{"from": "the substrate's own line", "eV": {"r²SCAN": 0.66, "HSE06": 0.71, "PBEsol": 0.6}, "initial-state_part_in_r²SCAN_eV": 0.65, "final-state_part_in_r²SCAN_eV": 0.01}], "in_r²SCAN": {"bader_charge_without_and_with_the_hole_e": [2.68, 2.81], "correction_for_the_hole's_images_already_included_eV": 2.66}}], "agreement_of_the_functionals": {"shifts_whose_sign_they_agree_on": 8, "shifts_whose_sign_they_disagree_on": 0, "their_mean_span": "0.10 eV, or 14% of the shifts' mean size"}, "clean_face's_top_atoms'_binding_energies_in_r²SCAN_eV": ["F bonded to 2 Hf, 1.6 Å deep: 691.22", "Hf bonded to 5 O and F, 3.2 Å deep: 22.53", "F bonded to Hf, 0.0 Å deep: 690.53", "Hf bonded to 6 O and F, 3.5 Å deep: 22.35", "Hf bonded to 5 F and O, 1.8 Å deep: 23.44", "Hf bonded to 3 O and 4 F, 2.7 Å deep: 22.87", "Hf bonded to 4 O and 2 F, 3.4 Å deep: 22.77"], "structure": {"about": "In Å, with z along the outward normal. The atoms with lines are numbered, and the rest of the species and the slab's nearest atoms follow.", "cell_ang": [[11.045, 0.0, 0.0], [-0.301, 10.819, 0.0], [0.0, 0.0, 26.0]], "atoms": ["Hf1 0.00 0.00 0.00", "N2 1.37 0.94 -1.36", "C3 2.81 0.84 -1.15", "N4 0.80 -1.91 -0.10", "C5 1.09 1.69 1.61", "Hf6 0.68 -0.24 -3.47", "F7 -0.71 -0.73 -1.99", "Hf8 -2.61 1.08 -2.73", "C -0.61 0.39 2.40", "C 0.57 -0.38 2.44", "C 1.62 0.42 1.94", "C -0.29 1.67 1.89", "H -1.58 0.06 2.74", "H 0.66 -1.40 2.77", "H 2.66 0.14 1.84", "H 1.65 2.52 1.23", "H -0.97 2.50 1.75", "C 2.04 -2.39 0.50", "C 0.09 -3.07 -0.59", "H 1.85 -3.05 1.36", "H 2.60 -2.98 -0.24", "H 2.68 -1.58 0.82", "H -0.19 -3.76 0.22", "H -0.80 -2.80 -1.15", "H 0.76 -3.65 -1.25", "C 1.01 2.36 -1.43", "H -0.05 2.53 -1.26", "H 1.57 2.95 -0.70", "H 1.23 2.77 -2.42", "H 3.12 1.36 -0.24", "H 3.14 -0.20 -1.11", "H 3.36 1.31 -1.98", "C -2.95 1.47 0.45", "N -2.15 0.56 -0.40", "C -2.54 -0.83 -0.03", "H -2.85 1.25 1.51", "H -2.67 2.50 0.28", "H -4.01 1.37 0.19", "H -1.88 -1.27 0.76", "H -2.53 -1.51 -0.88", "H -3.54 -0.86 0.40", "O -3.43 2.25 -4.16", "O -0.22 -0.85 -5.16", "O 1.59 1.29 -4.45", "O -2.78 -0.38 -4.14", "O -0.79 1.37 -3.59", "O 2.65 -0.82 -3.45", "O 1.39 -6.57 -4.04", "F -2.10 3.07 -1.95", "F -4.06 -0.51 -2.14", "F -4.46 2.16 -1.86", "F -1.45 -4.18 -3.00", "F -2.57 -5.92 -0.10", "F -0.17 -5.82 -1.90", "O 0.98 -2.67 -3.82", "Hf 0.58 -4.71 -3.51", "O 5.34 0.69 -3.75", "O 2.58 -4.52 -3.11", "O 3.78 2.65 -4.52", "Hf 3.52 0.56 -4.78", "Hf 0.15 2.66 -5.13", "F -3.76 -4.23 -1.68", "Hf 3.38 -6.20 -4.16", "Hf -5.31 2.79 -3.63", "Hf -4.70 -1.22 -4.01"]}, "run_times": ["the ground state of a slab in VASP, in PBEsol and then r²SCAN and then HSE06, with its answer to a field (135 atoms): 2,358 s on 16 vCPUs (Intel Xeon).", "a core hole of a slab in VASP, in PBEsol and then r²SCAN and then HSE06, 8 runs (135 atoms): 1,431 to 2,562 s each on 16 vCPUs (AMD EPYC, Intel Xeon)."]}